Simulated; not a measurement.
{"formula": "SiO2", "space_group": "Cc", "property": "point defect", "of": {"defect": "F on O's site", "site": ["O", "4a", 0.4402, 0.4433, 0.0183]}, "method": {"name": "HSE06 supercell at one k-point, with the atoms held where r²SCAN left them after a search in PBEsol, and corrected for its size", "program": "VASP 6.6.1, with our DFT code for the band gap and the permittivities, and pydefect 0.10.1 for the correction"}, "notes": ["Only the nearest neighbours are listed, so longer bonds may be left out.", "The remaining notes are on the crystal's structure and ground state.", "The gap in r²SCAN is typically 20 to 30% too narrow, by our tests."], "caution": "Some of these results are doubtful; see the notes after them.", "values": {"host_band_gap_eV": 7.5, "stable_charges": [1, 0, -1], "transition_levels": [{"charges": "+1/0", "above_valence_band_eV": 4.91, "below_conduction_band_eV": 2.58}, {"charges": "0/-1", "above_valence_band_eV": 5.0, "below_conduction_band_eV": 2.49}]}, "structure": {"cell": {"a": 5.053, "b": 8.613, "c": 8.282, "beta": 91.94}, "sites": [["Si", "4a", 0, 0.1262, 0], ["Si", "4a", 0.0026, 0.2096, 0.6257], ["O", "4a", 0.2995, 0.1562, 0.0661], ["O", "4a", 0.301, 0.2705, 0.6041], ["O", "4a", 0.4402, 0.4433, 0.0183], ["O", "4a", 0.4624, 0.328, 0.313]], "relaxed_in": "r²SCAN", "starting_structure": "a calculated one from the Materials Project"}, "ground_state": {"method": "r²SCAN", "program": "our DFT code", "energy_above_hull_meV_per_atom": 8, "magnetic_order": "none"}, "notes_on_the_results": {"notes": ["Charges from +1 to −1 were calculated, in a supercell of 48 atoms whose images lie 9.6 Å apart. There, at one mean-value k-point, away from Γ, VASP relaxed 13 defect structures with PBEsol, and then, with r²SCAN, the best at each charge that the defect held. A relaxation stops, often at its first step in the second functional, once it is predicted to gain under 4 meV more in the first or 8 meV in the second, and that gain is counted. One that runs out of steps may have up to 50 meV left. The size correction (after Kumagai and Oba) uses a static permittivity of 3.7 to 3.9 by axis. Of three sites it is on the one that is lowest at a charge of +1, by 0.05 and 0.06 eV in PBEsol. Its other charges were started only there, and on another site its levels may differ. Of the four sites that O has, only three were calculated.", "VASP then ran HSE06 on three of the defect's structures and on the perfect cell, with the atoms held. Those are the states that were stable in r²SCAN or might become so, and the hybrid hasn't tested any other charge. The valence-band top is the perfect cell's highest level, moved by r²SCAN's step from its k-point to the true top, and the gap of 7.5 eV is HSE06's by our DFT code.", "As the Fermi level rises through the gap, the defect's charge goes from +1 to 0, then −1. (+1/0) lies 4.91 eV above the valence-band top and 2.58 eV below the conduction-band bottom. (0/−1) lies 5.00 eV above the valence-band top and 2.49 eV below the conduction-band bottom.", "Counting from the valence-band top, the study from r²SCAN's energies, in the same gap, has (+1/0) at 4.82 eV; (0/−1) at 5.08 eV.", "At a charge of +1, it has 2 Si at 1.75 Å, where O had 2 Si at 1.61 Å. At a charge of 0, with one unpaired electron and 58% of the atoms' spin on one Si, it has 1 Si at 1.58 Å, where O had 2 Si at 1.61 Å (of which 1 Si is now 3.03 Å away), and lies 0.3 Å off the site, and one Si atom has moved 1.2 Å away from the defect's site. At a charge of −1, it has 1 Si at 1.72 Å, where O had 2 Si at 1.61 Å (of which 1 Si is now 2.82 Å away), and lies 1.7 Å off the site.", "At a charge of 0 and −1 at least one starting structure didn't settle, or rearranged the whole cell, and is left out.", "The charge 0 is stable by only 0.04 eV, which is within this method's error, so it may not be stable at all. HSE06 often makes so wide a gap too narrow, by a few tenths of an eV or, in the widest, by over 2 eV, so levels may lie further from one edge or both than is given, and one just inside the true gap may be missed.", "The remaining notes are on the crystal's structure and ground state.", "The crystal lies 8 meV per atom above another structure of this formula, a measured one (COD 9005017) in space group P3_221."], "on_the_method": {"known_error": "Twenty donors' levels were 0.13 eV from measured ones on average, but the eight deeper than 0.1 eV were 0.3 off and the worst 1.2."}}, "run_times": {"this_property": ["Our DFT code, r²SCAN single point (12 atoms, 48 k-points): 7 s on 4 vCPUs (AMD EPYC).", "Our DFT code, HSE06 single point with band energies (12 atoms, 30 k-points, bands at 1 k-point): 33 s on 16 vCPUs (AMD EPYC).", "Our DFT code, r²SCAN single point with band energies (12 atoms, 108 k-points, bands at 4 k-points): 13 s on 4 vCPUs (AMD EPYC).", "Our DFT code, r²SCAN DFPT Γ-point phonons, permittivity and Born charges with their ground state (12 atoms, 48 k-points, further k-points of its own for the field's response): 19 s on 16 vCPUs (AMD EPYC).", "pydefect, finite-size charge corrections, 14 runs: 2 to 3 s each on 4 vCPUs, summing to 35 s.", "Its runs, timed or not, include those on the perfect crystal, and the semilocal search for the defect's structures."]}}